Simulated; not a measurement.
{"formula": "NaLa2AlS5", "space_group": "Cmc2_1", "property": "effective masses", "method": {"name": "r²SCAN without spin–orbit coupling or phonons, as the bare bands' conductivity masses, averaged over each edge's carriers at 300 K", "program": "The DFT code and BoltzTraP2 26.3.1", "known_error": "In our tests against HSE06 with spin–orbit coupling, r²SCAN's mean masses were 8% off for the electrons of 12 semiconductors and 13% off for the holes of nine, which were mostly too light."}, "notes": ["A carrier's mass is the harmonic mean over directions.", "The distance to the next band is the least at one k-point, among the states within 0.1 eV of the edge.", "Coordinates of k are in the reciprocal axes of the conventional cell.", "The remaining notes are on the crystal's structure and ground state.", "The gap in r²SCAN is typically 20 to 30% too narrow, by our tests."], "values": {"electron_mass_mₑ": 0.79, "electron_masses_by_direction_mₑ": {"along a": 0.46, "along c": 0.71, "along b": 4.7}, "electron_density_of_states_mass_mₑ": 1.3, "effective_density_of_conduction_states_at_300_K_per_cm3": 3.7e+19, "conduction_bottom_at": "zone-boundary point k = (0, 1, 0)", "distance_to_the_next_conduction_band_eV": 0.19, "hole_mass_mₑ": 0.76, "hole_masses_by_direction_mₑ": {"along b": 0.35, "along c": 1.7, "along a": 2.1}, "hole_density_of_states_mass_mₑ": 1.0, "effective_density_of_valence_states_at_300_K_per_cm3": 2.5e+19, "valence_top_at": "Γ", "distance_to_the_next_valence_band_eV": 0.19}, "structure": {"cell": {"a": 3.963, "b": 17.159, "c": 11.957}, "sites": [["Na", "4a", 0, 0.1993, 0], ["La", "4a", 0, 0.1202, 0.3386], ["La", "4a", 0, 0.1369, 0.7009], ["Al", "4a", 0, 0.4468, 0.5896], ["S", "4a", 0, 0.0314, -0.0051], ["S", "4a", 0, 0.292, 0.3358], ["S", "4a", 0, 0.3262, 0.6649], ["S", "4a", 0, 0.3562, 0.0148], ["S", "4a", 0, 0.4915, 0.2548]], "relaxed_in": "r²SCAN", "starting_structure": "a calculated one from the Alexandria database"}, "ground_state": {"method": "r²SCAN", "program": "dft", "energy_above_hull_meV_per_atom": 32, "magnetic_order": "none"}, "run_times": {"this_property": ["r²SCAN single point with band energies, 6 runs (18 atoms, 24 k-points): from 19 s (bands at 194 k-points) to 92 s (bands at 104 k-points) on 16 vCPUs, summing to 4.6 min.", "r²SCAN single point with band energies (18 atoms, 24 k-points, bands at 1 k-point): 16 s on 4 vCPUs (Intel Xeon).", "BoltzTraP2, band interpolation and Boltzmann transport (18 atoms, 5 bands, 542 irreducible k-points): 10 s on 4 vCPUs (AMD EPYC).", "Together these used 76 vCPU-minutes."]}}